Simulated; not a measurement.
{"formula": "Rb3GaF6", "space_group": "P2_1/c", "property": "effective masses", "method": {"name": "r²SCAN without spin–orbit coupling or phonons, as the bare bands' conductivity masses, averaged over each edge's carriers at 300 K", "program": "The DFT code and BoltzTraP2 26.3.1", "known_error": "We have no test on bands as narrow as its holes', whose masses depend strongly on the functional, and whose real carriers often hop as small polarons, while in our tests the electrons' masses of 12 semiconductors were 8% off HSE06's."}, "notes": ["A carrier's mass is the harmonic mean over directions.", "The distance to the next band is the least at one k-point, among the states within 0.1 eV of the edge.", "A density-of-states mass gives the effective density of states at 300 K, and can lie under the conductivity mass where a band isn't parabolic.", "Values are capped at 50 mₑ. A heavier mass is only rough, and the interpolation's noise can make it far too light.", "Coordinates of k are in the reciprocal axes of the conventional cell.", "The remaining notes are on the crystal's structure and ground state.", "The gap of a halide in r²SCAN is typically 25 to 35% too narrow, by our tests."], "structure": {"cell": {"a": 6.308, "b": 6.395, "c": 10.926, "beta": 124.75}, "sites": [["Rb", "2a", 0, 0, 0], ["Rb", "4e", 0.2589, 0.036, 0.7508], ["Ga", "2d", 0.5, 0, 0.5], ["F", "4e", 0.2276, 0.0229, 0.2946], ["F", "4e", 0.2885, 0.6699, 0.032], ["F", "4e", 0.3755, 0.2434, 0.5406]], "relaxed_in": "r²SCAN", "starting_structure": "a calculated one from the Alexandria database"}, "values": {"electron_mass_mₑ": 0.51, "electron_masses_by_direction_mₑ": {"at 6° from c": 0.51, "across that direction": 0.5}, "electron_density_of_states_mass_mₑ": 0.5, "effective_density_of_conduction_states_at_300_K_per_cm3": 8.9e+18, "conduction_bottom_at": "Γ", "distance_to_the_next_conduction_band_eV": 1.73, "hole_mass_mₑ": "over 50", "hole_masses_by_direction_mₑ": {"along b": 39, "at 3° from a": "over 50", "at 3° from the normal to the ab plane": "over 50"}, "hole_density_of_states_mass_mₑ": 29, "effective_density_of_valence_states_at_300_K_per_cm3": 3.9e+21, "valence_top_at": "zone-boundary point k = (0, 0.5, 0.5)", "distance_to_the_next_valence_band_eV": 0.0}, "ground_state": {"method": "r²SCAN", "program": "dft", "energy_above_hull_meV_per_atom": 7, "magnetic_order": "none"}, "notes_on_the_results": {"notes": ["Holes, whose edge lies at the zone-boundary point k = (0, 0.5, 0.5): 39.1 mₑ along b, 59 at 3° from a and 120 at 3° from the normal to the ab plane, with a harmonic mean of 59. Their density-of-states mass, with all bands and valleys, is 28.7 mₑ. Two bands meet at the edge, to within 5 meV.", "The remaining notes are on the crystal's structure and ground state.", "The crystal lies 7 meV per atom above another structure of this formula, one built by analogy with a form of Rb₂KGaF₆, in space group I4/m."]}, "run_times": {"this_property": ["r²SCAN single point with band energies, 5 runs (20 atoms, 24 k-points): from 11 s (bands at 48 k-points) to 34 s (bands at 124 k-points) on 16 vCPUs (Intel Xeon), summing to 1.9 min.", "BoltzTraP2, band interpolation and Boltzmann transport (20 atoms, 15 bands, 280 irreducible k-points): 7 s on 4 vCPUs (Intel Xeon).", "Together these used 31 vCPU-minutes."]}}